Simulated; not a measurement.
{"formula": "Ba5SnTe6", "space_group": "C2/m", "property": "point defect", "of": {"defect": "Sn on Te's site", "site": ["Te", "4i", 0.2618, 0, 0.7429]}, "method": {"name": "HSE06 supercell at one k-point, with the atoms held where r²SCAN+rVV10 left them after a search in PBEsol, and corrected for its size", "program": "VASP 6.6.1, with our DFT code for the band gap and the permittivities, and pydefect 0.10.1 for the correction"}, "notes": ["Charges from +4 to −2 were calculated, in a supercell of 48 atoms whose images lie 12.9 Å apart. There, at one mean-value k-point, away from Γ, VASP relaxed 26 defect structures with PBEsol, and then, with r²SCAN+rVV10, the best at each charge that the defect held. A relaxation stops, often at its first step in the second functional, once it is predicted to gain under 4 meV more in the first or 8 meV in the second, and that gain is counted. One that runs out of steps may have up to 50 meV left. The size correction (after Kumagai and Oba) uses a static permittivity of 24 to 33 by axis. Of two sites it is on the one that is lowest at a charge of −2, by 0.02 eV in PBEsol. Its other charges were started only there, and on another site its levels may differ.", "The remaining notes are on the crystal's structure and ground state.", "The gap in r²SCAN+rVV10 is typically 20 to 30% too narrow, by our tests.", "With spin–orbit coupling a gap in r²SCAN+rVV10 is usually too narrow, so it needn't be nearer the real one than the gap without."], "values": {"host_band_gap_eV": 2.3, "stable_charges": [4, 2, 0, -1, -2], "further_charges_may_be_stable": true, "transition_levels": [{"charges": "+4/+2", "above_valence_band_eV": 1.07, "below_conduction_band_eV": 1.23}, {"charges": "+2/0", "above_valence_band_eV": 1.25, "below_conduction_band_eV": 1.05}, {"charges": "0/-1", "above_valence_band_eV": 1.4, "below_conduction_band_eV": 0.9}, {"charges": "-1/-2", "above_valence_band_eV": 1.67, "below_conduction_band_eV": 0.63}]}, "structure": {"cell": {"a": 8.472, "b": 14.67, "c": 8.472, "beta": 109.51}, "sites": [["Ba", "2a", 0, 0, 0], ["Ba", "4g", 0, 0.3315, 0], ["Ba", "4h", 0, 0.1661, 0.5], ["Sn", "2d", 0, 0.5, 0.5], ["Te", "4i", 0.2618, 0, 0.7429], ["Te", "8j", 0.2403, 0.34, 0.7414]], "relaxed_in": "r²SCAN+rVV10", "starting_structure": "a calculated one from the Alexandria database"}, "ground_state": {"method": "r²SCAN+rVV10", "program": "our DFT code", "energy_above_hull_meV_per_atom": 37, "magnetic_order": "none"}, "notes_on_the_results": {"notes": ["VASP then ran HSE06 on seven of the defect's structures and on the perfect cell, with the atoms held. Those are the states that were stable in r²SCAN or might become so, and the hybrid hasn't tested any other charge. The valence-band top is the perfect cell's highest level, moved by r²SCAN's step from its k-point to the true top, and the gap of 2.3 eV is HSE06's by our DFT code. These values leave out spin–orbit coupling, which narrows the ground state's gap by 0.13 eV.", "As the Fermi level rises through the gap, the defect's charge goes from +4 to +2, then 0, then −1, then −2. (+4/+2) lies 1.07 eV above the valence-band top and 1.23 eV below the conduction-band bottom. It takes more than one electron at once, but there the charge +3 lies 0.06 eV higher, so near that a negative U isn't shown. (+2/0) lies 1.25 eV above the valence-band top and 1.05 eV below the conduction-band bottom. It takes more than one electron at once (negative U), and there the charge +1 lies 0.18 eV higher. (0/−1) lies 1.40 eV above the valence-band top and 0.90 eV below the conduction-band bottom. (−1/−2) lies 1.67 eV above the valence-band top and 0.63 eV below the conduction-band bottom.", "Counting from the valence-band top, the study from r²SCAN+rVV10's energies, in the same gap, has (+4/+2) at 1.02 eV; (+2/0) at 1.12 eV; (0/−1) at 1.38 eV; (−1/−2) at 1.65 eV.", "At a charge of −2, it has 1 Sn at 2.81 Å and 5 Ba at 3.41 to 3.45 Å, where Te had 1 Sn at 3.33 Å and 5 Ba at 3.46 to 3.59 Å. At a charge of −1, with one unpaired electron and 67% of the atoms' spin on one Sn, it has 1 Sn at 2.95 Å and 5 Ba at 3.49 to 3.53 Å, where Te had 1 Sn at 3.33 Å and 5 Ba at 3.46 to 3.59 Å. At a charge of 0, with two unpaired electrons and 69% of the atoms' spin on one Sn, it has 1 Sn at 3.04 Å and 5 Ba at 3.57 to 3.74 Å, where Te had 1 Sn at 3.33 Å and 5 Ba at 3.46 to 3.59 Å. At a charge of +2, it has 1 Sn at 2.91 Å, 2 Te at 2.95 Å and 2 Ba at 3.92 Å, where Te had 1 Sn at 3.33 Å and 5 Ba at 3.46 to 3.59 Å (of which 3 Ba are now 4.79 to 6.19 Å away), and lies 2.4 Å off the site, and one Sn atom has moved 1.6 Å away from the defect's site. At a charge of +4, it has 1 Sn at 2.84 Å, 2 Te at 2.87 Å and 2 Ba at 3.70 Å, where Te had 1 Sn at 3.33 Å and 5 Ba at 3.46 to 3.59 Å (of which 3 Ba are now 4.93 to 5.95 Å away), and lies 2.3 Å off the site, and one Sn atom has moved 1.0 Å away from the defect's site.", "No charge more positive than +4 was calculated, though it may reach one, so a level may be missing. Each charge's spin was chosen at a k-point that splits degenerate levels, and in PBEsol unless another came close there, so a higher one may be the true one. At a charge of +2 and +4 it has moved so far that it is really an interstitial beside a vacancy. Only the nearest neighbours are listed, so longer bonds may be left out."], "on_the_method": {"known_error": "This sort of defect wasn't checked systematically, but donors' levels deeper than 0.1 eV were 0.3 eV from measured ones on average, and anion vacancies' 0.5 eV."}}, "run_times": {"this_property": ["Our DFT code, r²SCAN single point, 2 runs (12 atoms): 12 s (3×3×3 k-mesh) and 26 s (84 k-points) on 4 vCPUs (AMD EPYC).", "Our DFT code, r²SCAN single point with band energies, 2 runs (12 atoms, 3×3×3 k-mesh): 12 s (bands at 37 k-points) and 16 s (bands at 52 k-points) on 16 vCPUs (AMD EPYC).", "Our DFT code, r²SCAN single point with band energies (12 atoms, 3×3×3 k-mesh, bands at 10 k-points): 16 s on 4 vCPUs (AMD EPYC).", "Our DFT code, HSE06 single point with band energies, 2 runs (12 atoms, 3×3×3 k-mesh): 2.9 min (bands at 1 k-point) and 3.9 min (bands at 4 k-points) on 16 vCPUs (AMD EPYC).", "Our DFT code, r²SCAN single point with band energies (12 atoms, 36 k-points, bands at 4 k-points): 23 s on 4 vCPUs (AMD EPYC).", "Our DFT code, r²SCAN DFPT Γ-point phonons, permittivity and Born charges with their ground state (12 atoms, 32 k-points, further k-points of its own for the field's response): 67 s on 16 vCPUs (AMD EPYC).", "Our DFT code, r²SCAN DFPT Γ-point phonons with their ground state (12 atoms, 5×5×5 k-mesh): 1.8 min on 16 vCPUs (AMD EPYC).", "pydefect, finite-size charge corrections, 34 runs: 2 s each on 4 vCPUs, summing to 68 s.", "Its runs, timed or not, include those on the perfect crystal, and the semilocal search for the defect's structures."]}}